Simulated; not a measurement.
{"formula": "Dy5Ga3", "space_group": "I4/mcm", "property": "optical response and colour of a metal", "method": {"name": "r²SCAN", "program": "our DFT code", "known_error": "In our tests on 21 metals, its reflectance near 633 nm missed the measured one by 4 percentage points in the median, but by 19 to 28 in copper, TiN and AuAl₂, and in an earlier test by 38 in VN."}, "notes": ["The spectrum is that of independent particles, without local fields or spin–orbit coupling. The free electrons' damping isn't calculated, but taken as 0.1 eV. The transitions between bands are smeared by 0.1 eV, and their lifetimes, which would smooth peaks and dips, are left out.", "The 4f electrons of Dy are held in the core, so every transition from or to them is missing.", "The remaining notes are on the crystal's structure and ground state.", "Dy is calculated as trivalent, with its 4f electrons held in the core, so their moment and levels are left out. Its PAW file is pslibrary's, regenerated with an added f projector that was set by agreement with VASP."], "caution": "Some of these results are doubtful; see the notes after them.", "structure": {"cell": {"a": 7.601, "c": 14.075}, "sites": [["Dy", "4c", 0, 0, 0], ["Dy", "16l", 0.1705, 0.6705, 0.1472], ["Ga", "4a", 0, 0, 0.25], ["Ga", "8h", 0.3789, 0.8789, 0]], "relaxed_in": "r²SCAN", "starting_structure": "a measured one from the Crystallography Open Database"}, "values": {"unscreened_plasma_energy_of_free_electrons_eV": null, "reflectance_percent": null, "colour_CIELAB": null}, "ground_state": {"method": "r²SCAN", "program": "our DFT code", "energy_above_hull_meV_per_atom": 13, "magnetic_order_without_4f_moments": "ferromagnetic", "kind_of_order_is_decided_in_this_method": false}, "notes_on_the_results": {"notes": ["Our DFT code's run for the spectrum lost most of the crystal's weak moments, so these figures aren't those of its magnetic state. They aren't given as values.", "The free electrons' plasma energy is 1.79 eV (1.9 across c and 1.5 along c). The plasmon is given for light polarised across c, where the crystal conducts best. That polarisation's ε₁ first rises through zero at 0.58 eV, but with an ε₂ of 46 that is too damped to count as a plasmon. The lowest zero that is sharp, or has little loss, is the plasmon at 13.67 eV.", "The transitions between bands give a mean ε₂ of 48 at 0.5 eV, 41 at 1 eV, 12 at 2 eV, 7.7 at 3 eV and 8.1 at 5 eV. Up to 8 eV, it has a local peak of 8.9 at 4.8 eV. For light polarised across c, their ε₂ is already over 1 at 0.3 eV, the lowest energy that is looked at, so no onset is given. A clear window, in which it stays under 1 just above the plasmon, is looked for only where the plasmon lies under 5 eV.", "At 633 nm (1.96 eV) the mean ε is −6.7 + 12i, so that −ε₁/ε₂ is 0.55, and a flat surface reflects 61%, as a mean over polarisations. By axis, ε is −8.6 + 10i across c and −2.8 + 16i along c. By axis it reflects 65% across c and 54% along c, a contrast of 11 points.", "It reflects 34% at 450 nm, 52% at 550 nm and 63% at 650 nm. In daylight that is a lightness L* of 77, with a* = 2 (red is positive and green negative) and b* = 19 (yellow is positive and blue negative), for a chroma of 19.", "An opaque piece absorbs 44% of sunlight (AM1.5G), and a free film 10 nm thick, with its ε averaged over directions, would pass 41% of daylight.", "A sphere of it in water, far smaller than the wavelength, has a cross-section for absorption, in μm² for each μm³, of 26 from 400 to 700 nm and 4.7 from 700 to 1350 nm, as means over photon energy. Between 0.5 and 5 eV its most prominent peak is at 2.48 eV, where it is 34 and ε is −1.3 + 6.1i for the polarisation that absorbs most. By 5 eV it has risen further, to 57. The sphere's plasmon needs ε₁ near −3.5 and a small ε₂.", "From 800 to 2500 nm the transitions between bands give a mean ε₂ of 38. Within that range their ε₂ is 48 at 0.5 eV, 43 at 0.75 eV, 41 at 1 eV, 36 at 1.25 eV and 27 at 1.5 eV.", "From 4.74 eV to 5.52 eV, ε₁ is negative for one polarisation and positive for another, and that is the widest of several such stretches. But to count as hyperbolic it has to be larger in size than ε₂ in both, and no such range is 0.05 eV wide. Within that stretch it comes nearest at 4.85 eV, where ε is 1.1 + 8.7i across c and −1.2 + 9.2i along c.", "The remaining notes are on the crystal's structure and ground state.", "The magnetic order is undecided, since a rougher run with opposed spins, which are slight within the atomic spheres, ended near or below parallel spins and wasn't followed up. DFT often gives a metal weak moments, outside its 4f shells, that the real one lacks, so this one's may not be real."]}, "run_times": {"this_property": ["Our DFT code, r²SCAN single point with independent-particle optics (16 atoms, 245 k-points, 162 empty bands, spin-polarised): 62 min on 16 vCPUs (AMD EPYC)."]}}